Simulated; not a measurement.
{"formula": "Mg3Ag3Ga8", "space_group": "Immm", "property": "Bader charges", "method": {"name": "r²SCAN, with Bader's analysis of the density", "program": "our DFT code", "known_error": "In our tests on over 100 crystals, our DFT code's and VASP's mean charges of an element differed by 0.01 e in the median, and by about 0.3 e at most, in perchlorates, where our DFT code's match a calculation with all the electrons."}, "notes": ["Sites are numbered by element in the order of the structure's list, and are given only where an element's atoms differ by 0.05 e or more.", "A Bader charge is not an oxidation state: in a salt it's usually smaller, and in an alloy it also counts how the atoms share the space.", "Our own script averages the atoms' charges, and gives any maximum of the density on a bond between two like atoms of a non-metal or metalloid to those atoms.", "Electrons between the atoms, as in an electride, count as an atom's unless the density has a maximum there."], "structure": {"cell": {"a": 4.108, "b": 10.065, "c": 12.198}, "sites": [["Mg", "2a", 0, 0, 0], ["Mg", "4i", 0, 0, 0.3096], ["Ag", "2d", 0.5, 0, 0.5], ["Ag", "4h", 0, 0.1914, 0.5], ["Ga", "8l", 0, 0.2802, 0.1442], ["Ga", "8l", 0, 0.377, 0.3422]], "relaxed_in": "r²SCAN", "starting_structure": "a calculated one from the Alexandria database"}, "values": {"mean_charges_e": {"Mg": 1.58, "Ag": -0.51, "Ga": -0.4}, "charges_of_unlike_sites_e": {"Ga1": -0.19, "Ga2": -0.61}, "mean_basin_volumes_Å3": {"Mg": 7.3, "Ag": 20.7, "Ga": 21.0}}, "ground_state": {"method": "r²SCAN", "program": "our DFT code", "energy_above_hull_meV_per_atom": 21, "magnetic_order": "none"}, "run_times": {"this_property": ["Our DFT code, r²SCAN single point with Bader charges (14 atoms, 375 k-points): 19 s on 16 vCPUs (AMD EPYC)."]}}